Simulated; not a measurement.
{"formula": "K2NiBr6", "space_group": "Fm-3m", "property": "magnetic ground state among collinear orders", "method": {"name": "r²SCAN+U+rVV10 (U = 2.4 eV on Ni)", "program": "dft", "known_error": "On oxides and halides with a U in our tests, it told rightly whether a magnet has a net moment or is an antiferromagnet in 158 of 184, missed measured ordered moments by 0.3 μB on average, and gave an order to 10 of 11 that really have none. Its competing phases and elements may have used any of our builds. Put on one zero, their energies agreed within 0.13 meV per atom in nine of ten, but about one magnetic run in fifty ended in another state."}, "notes": ["The moments are spins alone, and a site's is that within a sphere whose radius is about 0.4 of its atom's shortest bond.", "The polarisation is averaged over about 0.1 eV.", "Moments that are too large can reverse the polarisation's sign, as they do in iron."], "caution": "Some of these results are doubtful; see the notes after them.", "values": {"magnetic_order": "ferrimagnetic", "kind_of_order_is_decided_in_this_method": true, "net_moment_μB_per_formula_unit": 0.05, "magnetisation_T": 0.002, "site_moments_μB": {"Ni": 1.05, "Br": -0.12}, "spin_polarisation_at_fermi_level_percent": 57, "list_of_orders": [{"order": "parallel spins on Ni", "energy_meV_per_magnetic_atom": 0}, {"order": "spins opposed in 1/4 of the Ni–Ni pairs at 7.02 Å and 1/4 at 7.10 Å", "energy_meV_per_magnetic_atom": 5.6}, {"order": "spins opposed in half of the Ni–Ni pairs at 7.02 Å and half at 7.10 Å", "energy_meV_per_magnetic_atom": 34}, {"order": "spins opposed in none of the Ni–Ni pairs at 7.02 Å and all at 7.10 Å", "energy_meV_per_magnetic_atom": 36}, {"order": "spins opposed in all of the Ni–Ni pairs at 7.02 Å and half at 7.10 Å", "energy_meV_per_magnetic_atom": 42}]}, "structure": {"cell": {"a": 10.007}, "sites": [["K", "8c", 0.25, 0.25, 0.25], ["Ni", "4a", 0, 0, 0], ["Br", "24e", 0.2429, 0, 0]], "relaxed_in": "r²SCAN+U+rVV10 (U = 2.4 eV on Ni)", "starting_structure": "a calculated one from the Open Quantum Materials Database"}, "ground_state": {"method": "r²SCAN+U+rVV10", "program": "dft", "energy_above_hull_meV_per_atom": 110}, "notes_on_the_results": {"notes": ["By their coarse meshes of k-points, the list's energies can be several meV off.", "The crystal's relaxation began in space group I4/m with 9 atoms in the primitive cell, and ended within 0.03 Å of the higher symmetry of space group Fm-3m.", "The sites' moments are largely cancelled by an opposed spin that is spread over the other atoms and between them.", "This is the lowest state found from eight collinear starts. The list's distances and energies, per Ni, are from rougher runs with fewer k-points, on the structure relaxed from parallel spins. An order that turns over less often, as with two layers up and two down, or unevenly, as with one spin in four, lies closer to parallel spins, at +21 meV per Ni with the full k-points, but isn't counted as the best other state. The list leaves out the state without moments, which lies at +86.", "The electrons with a U may settle in several states, and this is the lowest that a search found in this cell.", "The spin of the negative moments has a gap of 1.45 eV, with the Fermi level within 0.05 eV of its lower edge.", "The crystal comes out as a metal with its U, which suits insulators: a U favours moments, and an order of charges or orbitals that would open a gap can be missed."]}}